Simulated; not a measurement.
{"formula": "PdCuSn2", "space_group": "P-3m1", "property": "optical response and colour of a metal", "method": {"name": "r²SCAN", "program": "dft", "known_error": "In our tests on 21 metals, its reflectance near 633 nm missed the measured one by 4 percentage points in the median, but by 19 to 28 in copper, TiN and AuAl₂, and in an earlier test by 38 in VN."}, "notes": ["The spectrum is that of independent particles, without local fields or spin–orbit coupling. The free electrons' damping isn't calculated, but taken as 0.1 eV. The transitions between bands are smeared by 0.1 eV, and their lifetimes, which would smooth peaks and dips, are left out.", "A reflectance is a flat surface's at normal incidence, and the colour is that of its mirror reflection in daylight. They and ε are means over polarisations. The film is free-standing and has that mean ε, and the sunlight is AM1.5G. The sphere is far smaller than the wavelength, and a value for a range is a mean over photon energy. The dip is the lowest clear local minimum from 390 to 750 nm, and its place is only rough.", "r²SCAN puts the filled d bands of Cu too high, so any transitions from them begin too low, in a true metal by some tenths of an eV.", "The lowest plasmon is taken as the first energy at which ε₁ rises through zero with an ε₂ under 2, or under 5 if that zero is sharp. The strongest peak of energy loss can lie far higher. Over 8 eV ε₁ often grazes zero, so the plasmon can be many eV wide, and another zero could have counted. Its energy hasn't been tested against measurement."], "values": {"unscreened_plasma_energy_of_free_electrons_eV": 7.38, "least_unscreened_plasma_energy_over_polarisations_eV": 6.34, "polarisation_of_plasmon_and_onset": "across c", "lowest_plasmon_eV": 14.51, "interband_onset_eV": null, "reflectance_percent": {"450 nm": 71, "550 nm": 75, "633 nm": 71, "650 nm": 70}, "permittivity_at_633_nm": {"ε1": -16, "ε2": 25}, "dip_in_reflectance": {"wavelength_nm": 740, "reflectance_percent": 68}, "interband_ε2": {"0.5 eV": 51, "0.75 eV": 43, "1 eV": 36, "1.25 eV": 25, "1.5 eV": 23, "2 eV": 24, "3 eV": 7.6, "5 eV": 5.7}, "plasmonic_quality_−ε1/ε2_at_633_nm": 0.64, "colour_CIELAB": {"L*": 89, "a*": -3, "b*": 3, "C*": 4}, "sunlight_absorbed_by_an_opaque_piece_percent": 26, "daylight_through_a_10_nm_film_percent": 19, "width_of_hyperbolic_range_eV": 0.0, "absorption_of_a_small_sphere_in_water_um2_per_um3": {"400 to 700 nm": 14, "700 to 1350 nm": 3.8}, "mean_interband_ε2_from_800_to_2500_nm": 34}, "structure": {"cell": {"a": 4.096, "c": 5.32}, "sites": [["Pd", "1a", 0, 0, 0], ["Cu", "1b", 0, 0, 0.5], ["Sn", "2d", "1/3", "2/3", 0.2578]], "relaxed_in": "r²SCAN", "starting_structure": "a guess, made by putting other elements into another crystal's structure, and relaxing or resizing it with learned potentials"}, "ground_state": {"method": "r²SCAN", "program": "dft", "energy_above_hull_meV_per_atom": 8, "magnetic_order": "none"}, "notes_on_the_results": {"notes": ["The free electrons' plasma energy is 7.38 eV (7.9 across c and 6.3 along c). The plasmon is given for light polarised across c, where the crystal conducts best. With the transitions between bands, the lowest plasmon lies at 14.51 eV, where that polarisation's ε₁ rises through zero and ε₂, with the free electrons' part, is 0.79.", "Up to 8 eV, the mean ε₂ of the transitions between bands has a local peak of 54 at 0.4 eV. For light polarised across c, the ε₂ of the transitions between bands is already over 1 at 0.3 eV, the lowest energy that is looked at, so no onset is given. A clear window, in which it stays under 1 just above the plasmon, is looked for only where the plasmon lies under 5 eV.", "At 633 nm, by axis, ε is −24 + 25i across c and −0.91 + 26i along c. Depending on the polarisation, it reflects 77% across c and 58% along c, a contrast of 19 points.", "The absorption of a small sphere of it in water has no strong, clear peak between 0.5 and 5 eV, but rises to 96 μm² per μm³ by 5 eV. The sphere's plasmon needs ε₁ near −3.5 and a small ε₂.", "From 1.63 eV to 1.72 eV, ε₁ is negative for one polarisation and positive for another. But to count as hyperbolic it has to be larger in size than ε₂ in both, and no such range is 0.05 eV wide. Within that stretch it comes nearest at 1.68 eV, where ε is −20 + 28i across c and 0.29 + 23i along c."]}, "run_times": {"this_property": ["r²SCAN single point with independent-particle optics (4 atoms, 864 k-points, 29 empty bands, k·p interpolation between the k-points): 5.6 min on 4 vCPUs (AMD EPYC)."]}}